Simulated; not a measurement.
{"formula": "Ag7PSe6", "space_group": "P2_13", "property": "refractive index and optical absorption", "method": {"name": "r²SCAN by independent particles, moved to HSE06's gap, without excitons, local fields, phonons or spin–orbit coupling", "program": "dft", "known_error": "In our tests on 54 crystals with direct gaps over 1.2 eV, it missed the refractive index measured below the gap by 3% on average, while Abbe numbers were about a quarter too high, and absorption near the edge was often only half the measured."}, "notes": ["The onsets share the error of HSE06's gap. In our tests on 80 compounds of Cu or Ag, HSE06 missed the measured gap by 0.35 eV on average, and was usually too narrow.", "The remaining notes are on the crystal's structure and ground state.", "r²SCAN puts Cu's and Ag's filled d levels too high, so such a compound's gap is typically 0.6 to 1.1 eV too narrow, and can close."], "caution": "Some of these results are doubtful; see the notes after them.", "structure": {"cell": {"a": 10.831}, "sites": [["Ag", "4a", 0.3432, 0.3432, 0.3432], ["Ag", "12b", 0.0166, 0.2797, 0.0111], ["Ag", "12b", 0.0707, 0.8916, 0.7261], ["P", "4a", 0.747, 0.747, 0.747], ["Se", "4a", 0.2096, 0.2096, 0.2096], ["Se", "4a", 0.4782, 0.4782, 0.4782], ["Se", "4a", 0.867, 0.867, 0.867], ["Se", "12b", 0.1306, 0.1206, 0.8585]], "relaxed_in": "r²SCAN", "starting_structure": "a measured one from the Crystallography Open Database"}, "values": {"refractive_index_at_long_wavelengths": 2.87, "electronic_permittivity": 8.21, "refractive_index_at_589_nm": 3.24, "abbe_number": null, "onset_of_direct_absorption_at_1_per_μm_eV": 1.4, "onset_above_band_gap_eV": 0.04, "onset_of_direct_absorption_at_10_per_μm_eV": 2.38, "direct_absorption_at_589_nm_per_μm": 5.4, "efficiency_of_an_ideal_solar_cell_0.5_μm_thick_by_direct_absorption_percent": 30.7}, "ground_state": {"method": "r²SCAN", "program": "dft", "energy_above_hull_meV_per_atom": 0, "magnetic_order": "none"}, "notes_on_the_results": {"notes": ["Every transition is moved up by 0.52 eV, which makes the least direct gap 1.36 eV, as in HSE06. That is also its band gap.", "The transition across r²SCAN's least direct gap, at Γ, is allowed: its Kane energy 2|p|²/m is 2.91 eV, as a mean over polarisations. That is summed over the 3 transitions within about 0.03 eV of the lowest.", "Up to 8 eV, the mean ε₂, smoothed by 0.1 eV, has a peak of 9.2 at 3.9 eV.", "Light of 589 nm lies above the direct gap, so the index there is the real part of a complex one, which we haven't tested and which can change fast with the wavelength. The index rises by 0.1004 from 656 to 486 nm, for an Abbe number of 22.3, which doesn't count, since the crystal absorbs at or near those wavelengths.", "Sunlight (AM1.5G) offers 34.3 mA/cm² above the band gap of 1.36 eV, of which a film 500 nm thick on a mirror, with no reflection at its front, absorbs 31.5. With only the radiative loss of a perfect absorber with that gap, a film's efficiency would be 30.7%.", "Spin–orbit coupling, which is left out, narrows the band gap by 0.05 eV, and may move the onsets by as much."]}, "run_times": {"this_property": ["HSE06 single point with band energies (56 atoms, 4 k-points, bands at 1 k-point): 33 s on 32 vCPUs (AMD EPYC).", "r²SCAN single point with independent-particle optics (56 atoms, 32 k-points, 703 bands, k·p interpolation between the k-points): 2.4 min on 16 vCPUs (AMD EPYC).", "r²SCAN single point with independent-particle optics (56 atoms, 32 k-points, 1 k-point for the optics, 80 empty bands): 1.8 min on 16 vCPUs (AMD EPYC).", "Together these used 83 vCPU-minutes."]}}